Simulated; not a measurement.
{"formula": "Pd8AuAl2", "space_group": "C2/m", "property": "plasma frequency and Fermi velocity", "method": {"name": "r²SCAN", "program": "The DFT code and BoltzTraP2 26.3.1", "known_error": "In our tests on 28 metals, its plasma frequencies missed the measured ones by 13% in the median and were mostly too high, most of all in the magnets Fe and FeSn, at 1.7 and 2.6 times the measured."}, "notes": ["BoltzTraP2 interpolated the bands from 7352 irreducible k-points. The sums over the Fermi surface are at 300 K, without spin–orbit coupling. The plasma frequency is Drude's, unscreened. All electrons are taken to have one mean free path λ, which isn't calculated. Correlations that make electrons heavier are left out."], "structure": {"cell": {"a": 13.714, "b": 4.018, "c": 6.298, "beta": 109.33}, "sites": [["Pd", "4i", 0.1061, 0, 0.4702], ["Pd", "4i", 0.1802, 0, 0.9256], ["Pd", "4i", 0.3459, 0, 0.7799], ["Pd", "4i", 0.4556, 0, 0.2739], ["Au", "2a", 0, 0, 0], ["Al", "4i", 0.2805, 0, 0.3422]], "relaxed_in": "r²SCAN", "starting_structure": "a calculated one from the Alexandria database"}, "values": {"plasma_frequency_eV": 4.85, "rms_fermi_velocity_1e5_m_per_s": 5.86, "resistivity_times_mean_free_path_1e-16_ohm_m2": 13.6, "lowest_plasma_frequency_eV": 4.26, "highest_plasma_frequency_eV": 5.3, "resistivity_times_mean_free_path_along_best_axis_1e-16_ohm_m2": 12.0, "resistivity_times_mean_free_path_along_worst_axis_1e-16_ohm_m2": 15.6}, "ground_state": {"method": "r²SCAN", "program": "dft", "energy_above_hull_meV_per_atom": 0, "magnetic_order": "none"}, "notes_on_the_results": {"notes": ["The plasma frequency is 5.30 eV at 3° from c, 4.93 at 3° from the normal to the bc plane and 4.26 along b, with a root mean square of 4.85. On their own k-mesh, these sums have 0.39 states per eV and atom at the Fermi level.", "The resistivity times λ is 12.0 × 10⁻¹⁶ Ω m² at 8° from c, 13.8 at 8° from the normal to the bc plane and 15.6 along b, with a harmonic mean of 13.6."]}, "run_times": {"this_property": ["r²SCAN single point with band energies, 18 runs (11 atoms, 300 k-points): from 10 s (bands at 128 k-points) to 36 s (bands at 882 k-points) on 16 vCPUs (AMD EPYC), summing to 6.8 min.", "BoltzTraP2, band interpolation and Boltzmann transport, 4 runs (11 atoms, 7 bands): from 9 s (128 irreducible k-points) to 52 s (2,646 irreducible k-points) on 4 vCPUs (AMD EPYC), summing to 86 s.", "BoltzTraP2, band interpolation and Boltzmann transport (11 atoms, 7 bands, 7,352 irreducible k-points): 3.4 min on 32 vCPUs (AMD EPYC).", "Together these used 3.7 vCPU-hours."]}}